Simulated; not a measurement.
{"formula": "Y2Se3", "space_group": "Fddd", "property": "point defect", "of": {"defect": "Se vacancy", "site": ["Se", "16e", 0.368, 0.125, 0.125]}, "method": {"name": "DD-RSH-CAM supercell at one k-point, with the atoms held where r²SCAN+rVV10 left them after a search in PBEsol, and corrected for its size", "program": "VASP 6.6.1, with our DFT code for the band gap and the permittivities, and pydefect 0.10.1 for the correction", "known_error": "Seven anion vacancies' levels were 0.2 eV from measured ones on average."}, "notes": ["Charges from +2 to 0 were calculated, in a supercell of 60 atoms whose images lie 11.5 Å apart. There, at one mean-value k-point, away from Γ, VASP relaxed seven defect structures with PBEsol, and then, with r²SCAN+rVV10, the best at each charge that the defect held. A relaxation stops, often at its first step in the second functional, once it is predicted to gain under 4 meV more in the first or 8 meV in the second, and that gain is counted. One that runs out of steps may have up to 50 meV left. The size correction (after Kumagai and Oba) uses a static permittivity of 14.3 to 15.1 by axis. Of two sites it is on the one that is lowest at a charge of +2, by 0.12 eV in PBEsol. Its other charges were started only there, and on another site its levels may differ.", "VASP then ran DD-RSH-CAM on four of the defect's structures and on the perfect cell, with the atoms held. Those are the states that were stable in r²SCAN or might become so, and the hybrid hasn't tested any other charge. The valence-band top is the perfect cell's highest level, moved by r²SCAN's step from its k-point to the true top, and the gap of 2.4 eV is DD-RSH-CAM's by our DFT code. DD-RSH-CAM's share of exact exchange falls from 100% at short range to 16% at long range, which is the inverse of the crystal's electronic permittivity, and is half way between at 0.4 Å.", "The remaining notes are on the crystal's structure and ground state.", "The gap in r²SCAN+rVV10 is typically 20 to 30% too narrow, by our tests."], "caution": "Some of these results are doubtful; see the notes after them.", "structure": {"origin_choice": 2, "cell": {"a": 8.176, "b": 11.46, "c": 24.404}, "sites": [["Y", "16g", 0.125, 0.125, 0.0409], ["Y", "16g", 0.125, 0.125, 0.3779], ["Se", "16e", 0.368, 0.125, 0.125], ["Se", "32h", 0.1178, 0.3729, 0.2063]], "relaxed_in": "r²SCAN+rVV10", "starting_structure": "a calculated one from the Materials Project"}, "values": {"host_band_gap_eV": 2.43, "stable_charges": [2, 1, 0], "further_charges_may_be_stable": true, "transition_levels": [{"charges": "+2/+1", "above_valence_band_eV": 1.81, "below_conduction_band_eV": 0.62}, {"charges": "+1/0", "above_valence_band_eV": null, "below_conduction_band_eV": null}]}, "ground_state": {"method": "r²SCAN+rVV10", "program": "our DFT code", "energy_above_hull_meV_per_atom": 0, "magnetic_order": "none"}, "notes_on_the_results": {"notes": ["As the Fermi level rises through the gap, the defect's charge goes from +2 to +1, then 0. (+2/+1) lies 1.81 eV above the valence-band top and 0.62 eV below the conduction-band bottom. (+1/0) isn't settled: at a charge of 0, a further electron may well be held like the one before it, but this method can't show by how much. It isn't known whether the defect can turn negative.", "Counting from the valence-band top, the study from r²SCAN+rVV10's energies, in HSE06's gap of 2.1 eV, has (+2/+1) at 1.37 eV; (+1/0) not settled. That puts (+2/+1) 0.71 eV below HSE06's conduction-band bottom.", "At a charge of +2, its 4 nearest Y (at first 2.86 Å away) move about 0.25 Å outwards. At a charge of +1, with one unpaired electron and 87% of the atoms' spin on four Y, its 4 nearest Y (at first 2.86 Å away) move about 0.1 Å outwards.", "These further numbers aren't settled. By DD-RSH-CAM's own states, at +2, +1 and 0, (+1/0) lies 0.07 eV inside the conduction band."]}, "run_times": {"this_property": ["Our DFT code, r²SCAN DFPT permittivity and Born charges with their ground state (20 atoms, 32 k-points, further k-points of its own for the field's response): 87 s on 16 vCPUs (AMD EPYC).", "Our DFT code, RPA@r²SCAN dielectric matrix at one q-point with its ground state (20 atoms, 2 k-points, 2,385 empty bands, 100 eV screening cutoff): 1.7 min on 16 vCPUs (AMD EPYC).", "Our DFT code, DD-RSH-CAM single point (20 atoms, 25 k-points): 2.8 min on 32 vCPUs (AMD EPYC).", "Our DFT code, DD-RSH-CAM's screened stand-in single point with band energies (20 atoms, 25 k-points, bands at 1 k-point): 3.0 min on 32 vCPUs (AMD EPYC).", "Our DFT code, r²SCAN single point (20 atoms, 25 k-points): 19 s on 4 vCPUs (AMD EPYC).", "Our DFT code, r²SCAN single point (20 atoms, 96 k-points): 13 s on 16 vCPUs (AMD EPYC).", "Our DFT code, r²SCAN single point with band energies (20 atoms, 25 k-points, bands at 33 k-points): 14 s on 16 vCPUs (AMD EPYC).", "Our DFT code, r²SCAN single point with band energies (20 atoms, 25 k-points, bands at 8 k-points): 22 s on 4 vCPUs (AMD EPYC).", "Our DFT code, HSE06 single point with band energies (20 atoms, 25 k-points, bands at 1 k-point): 2.8 min on 32 vCPUs (AMD EPYC).", "Our DFT code, r²SCAN single point with band energies (20 atoms, 32 k-points, bands at 4 k-points): 20 s on 4 vCPUs (AMD EPYC).", "Our DFT code, r²SCAN DFPT Γ-point phonons, permittivity and Born charges with their ground state (20 atoms, 32 k-points, further k-points of its own for the field's response): 2.4 min on 16 vCPUs (AMD EPYC).", "pydefect, finite-size charge corrections, 8 runs: 2 to 3 s each on 4 vCPUs (AMD EPYC), summing to 21 s.", "Its runs, timed or not, include those on the perfect crystal, and the semilocal search for the defect's structures."]}}